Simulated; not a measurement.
{"formula": "RbAgAl2Br8", "space_group": "P-3", "property": "electric field gradients and quadrupole couplings", "method": {"name": "r²SCAN+rVV10", "program": "dft", "known_error": "In our tests on 74 crystals, 83 quadrupole couplings of various elements lay typically 10% from the measured ones, and within 25% four times in five, though small ones can be far off."}, "notes": ["The gradients are for atoms at rest. Vzz is the tensor's principal value of largest size. A coupling is the size of eQVzz/h, for the isotope's tabulated quadrupole moment Q (Stone, IAEA, INDC(NDS)-0833, 2021). A site's number counts its element's sites in the structure's order.", "The remaining notes are on the crystal's structure and ground state.", "r²SCAN+rVV10 puts Cu's and Ag's filled d levels too high, so such a compound's gap is typically 1 to 2 eV too narrow, and can close."], "structure": {"cell": {"a": 6.674, "c": 9.623}, "sites": [["Rb", "1a", 0, 0, 0], ["Ag", "1b", 0, 0, 0.5], ["Al", "2d", "1/3", "2/3", 0.248], ["Br", "2d", "1/3", "2/3", 0.0085], ["Br", "6g", -0.0002, 0.3398, 0.3212]], "relaxed_in": "r²SCAN+rVV10", "starting_structure": "a calculated one from the Alexandria database"}, "values": {"sites": {"Rb": {"Vzz_1e21_V_per_m2": 0.23, "asymmetry": 0.0, "isotope": "87Rb", "quadrupole_coupling_size_MHz": 0.73, "highest_NQR_line_MHz": 0.365}, "Ag": {"Vzz_1e21_V_per_m2": -0.93, "asymmetry": 0.0}, "Al": {"Vzz_1e21_V_per_m2": -0.063, "asymmetry": 0.0, "isotope": "27Al", "quadrupole_coupling_size_MHz": 0.223, "highest_NQR_line_MHz": 0.067}, "Br1": {"Vzz_1e21_V_per_m2": 25.8, "asymmetry": 0.0, "Vzz_axis": "along c (towards a neighbouring Al)", "isotope": "79Br", "quadrupole_coupling_size_MHz": 193, "highest_NQR_line_MHz": 96.5}, "Br2": {"Vzz_1e21_V_per_m2": 26.9, "asymmetry": 0.23, "Vzz_axis": "towards a neighbouring Al", "isotope": "79Br", "quadrupole_coupling_size_MHz": 201, "highest_NQR_line_MHz": 101}}}, "ground_state": {"method": "r²SCAN+rVV10", "program": "dft", "energy_above_hull_meV_per_atom": 0, "magnetic_order": "none"}, "notes_on_the_results": {"notes": ["By Löwdin's projections, Br1's p orbital along the axis of Vzz holds 1.64 electrons, and the two across it 1.90 each on average; Br2's p orbital along the axis of Vzz holds 1.64 electrons, and the two across it 1.89 each on average. These counts move charge from anions to cations, so they compare only between sites with like neighbours, and to about 0.03 electron. In our tests such counts followed large changes of a gradient, but not always those of about 10%."]}, "run_times": {"this_property": ["r²SCAN+rVV10 single point with electric field gradients (12 atoms, 150 k-points): 10 s on 16 vCPUs (Intel Xeon).", "r²SCAN+rVV10 single point (12 atoms, 150 k-points): 19 s on 16 vCPUs (Intel Xeon).", "Together these used 7.7 vCPU-minutes."]}}